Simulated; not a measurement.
{"formula": "Sc6SnGe2Se3", "space_group": "C2/m", "property": "band gap", "method": {"name": "HSE06, without phonons or spin–orbit coupling, but for the values that name the coupling", "program": "dft", "known_error": "In our tests HSE06 closed several narrow gaps, of up to 0.3 eV, and an optical one of 0.75 eV. A zero can also be false where the real crystal has a lower symmetry."}, "notes": ["The calculation keeps the crystal's symmetry, so it could miss a gap that needs orbitals or charges to order, or atoms to pair."], "values": {"band_gap_eV": 0.0, "band_gap_with_spin_orbit_eV": 0.0}, "structure": {"cell": {"a": 17.261, "b": 3.897, "c": 7.957, "beta": 104.07}, "sites": [["Sc", "4i", 0.1719, 0, 0.5752], ["Sc", "4i", 0.1705, 0, 0.0975], ["Sc", "4i", 0.496, 0, 0.7386], ["Sn", "2a", 0, 0, 0], ["Ge", "4i", 0.3334, 0, 0.666], ["Se", "2c", 0, 0, 0.5], ["Se", "4i", 0.3341, 0, 0.1683]], "relaxed_in": "r²SCAN", "starting_structure": "a calculated one from the Alexandria database"}, "ground_state": {"method": "r²SCAN", "program": "dft", "energy_above_hull_meV_per_atom": 45, "band_gap_eV": 0.0, "band_gap_with_spin_orbit_eV": 0.0, "magnetic_order": "none"}, "notes_on_the_results": {"notes": ["When HSE06 is made self-consistent with spin–orbit coupling, there is still no gap."]}, "run_times": {"this_property": ["HSE06 single point with band energies (12 atoms, 80 k-points, bands at 11 k-points): 39 s on 16 vCPUs (AMD EPYC).", "r²SCAN+SOC single point with band energies (12 atoms, 120 k-points, with a search for the band edges over many further k-points): 25 s on 16 vCPUs (AMD EPYC).", "HSE06+SOC single point with band energies (12 atoms, 80 k-points, bands at 2 k-points): 12 min on 32 vCPUs (Intel Xeon).", "Together these used 6.9 vCPU-hours."]}}